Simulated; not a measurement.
{"subject": "Segregation of Cu in place of Mo to the coincidence interface of tetragonal MoSi2(110) with β-Si3N4(0001)", "series": ["Guests in place of Mo at the coincidence interface of tetragonal MoSi2(110) with β-Si3N4(0001), in which the guest changes", "Cu in place of Mo at the interfaces of MoSi2 (C11b), in which the other material or the faces that meet changes"], "method": "Plane-wave PAW r²SCAN, at a cutoff of 510 eV, with no spin–orbit coupling, zero-point energy or entropy. The periodic cell has 110 sites and one guest for every 0.53 nm² of the interface, 7.8 Å from its images. Its size is fixed, and its second interface, whose atoms are held, is 13.6 Å away across the MoSi2. The learned potential PET-MAD proposed forms at the interface from 36 starts. r²SCAN relaxed 6 of those forms, mostly the likeliest to be lowest. The perfect crystal, in a cell of 81 sites, was searched likewise. Throughout, the perfect crystal included, the guest replaces one Mo atom. It may prefer another sort of site, which isn't compared here. A guest beside a vacancy wasn't tried, and a large one may lie lower there. Nor was it tried on the sites of the Si3N4 or inside that, where it may lie lower. Relaxations ran to 0.015 eV/Å, looser than the program's default, on 6 k-points with a Gaussian smearing of 0.25 eV. Each energy is a single point on 42 k-points, at a smearing of 0.15 eV, with a search for lower electronic states, extrapolated to no smearing. In those the program solves a few k-points and interpolates to the rest, which isn't its default, and the search's trials take a coarser mesh. The other cells' meshes are about as dense. The other methods are such single points on r²SCAN's lowest structures, scaled to their own volume of MoSi2: PBEsol (480 eV, lengths × 0.9978) and RPBE (480 eV, lengths × 1.0101). Neighbours are an element's atoms up to 1.25 times as far as its nearest. A segregation energy is a form's energy less that of the guest's lowest form in the perfect crystal, so a negative one means that the interface binds it. The perfect crystal's lowest form was also relaxed in r²SCAN in a cell of 432 sites. That changes its lowest energy by -0.04 eV in r²SCAN, -0.04 eV in PBEsol and -0.03 eV in RPBE, and the segregation energies count from there. Whether the guest would dissolve or precipitate isn't tested.", "known_errors": "In our tests on 6 cases at interfaces, twice the area moved the lowest segregation energy by 0.04 eV on average (8% of the mean size, and at most 0.11 eV), and the change in the work of separation by 0.07 eV on average (8% of the mean size, and at most 0.18 eV). Harder searches on other potentials found a form over 0.05 eV lower, in the bulk or at the interface, in none of 20 random cases, and on the faces in 4 of 20. None of those tests had a compound wire or SiO2. In MoSi2 and WSi2 a defect's energy can converge slowly with the cell's size. So a weak binding's sign may differ at a lower coverage. ", "lab_check": "Too few measurements could be compared to pass or fail our segregation energies at interfaces. Against the only one, a loosely measured enthalpy at Al's interface with Al₂O₃, r²SCAN bound the guest too weakly, by 57% of the measured size.", "clean_interface": {"method": "r²SCAN", "surface_cells_of_wire_and_partner": [3, 1], "angle_between_their_shortest_lattice_vectors_deg": 29.9, "wire_strain_percent": 0, "partner_principal_strains_percent": [3.1, 2.8], "wire_thickness_A": 13.6, "partner_thickness_A": 12.1, "wire_atoms_in_a_full_layer": 9, "wire_atoms_added_at_the_interface": 0, "wires_outer_layers": [{"atoms": 9, "spacing_from_the_partners_first_layer_A": 2.05}], "pairs_across_the_interface": {"Mo-N": {"shortest_A": 2.8}, "Mo-Si": {"shortest_A": 2.46, "within_3.18_A": {"pairs_per_nm2": 5.6, "mean_A": 2.51}}, "Si-N": {"shortest_A": 1.77, "within_2.18_A": {"pairs_per_nm2": 7.5, "mean_A": 1.89}}, "Si-Si": {"shortest_A": 2.51, "within_2.66_A": {"pairs_per_nm2": 7.5, "mean_A": 2.57}}}, "work_of_separation_J_m2": 2.25, "work_of_adhesion_against_a_perfect_face_J_m2": 2.25, "work_of_parting_one_layer_within_the_wire_J_m2": 3.57, "found_by": "learned potentials' searches over translations and the number of the wire's formula units, with the lowest forms relaxed in r²SCAN. The orientation and termination were chosen, and the interface was kept sharp."}, "in_the_perfect_crystal": [{"form": "in place of Mo", "r²SCAN": {"site_without_the_guest": {"neighbours": "10 Si at a mean 2.60 Å and 4 Mo at a mean 3.20 Å", "Voronoi_volume_A3": 13.3}, "guest_to_neighbours_A": {"Si": [2.61, 2.61, 2.62, 2.62, 2.62, 2.62, 2.63, 2.63, 2.65, 2.65], "Mo": [3.21, 3.21, 3.23, 3.23]}, "guest_Voronoi_volume_A3": 13.6, "largest_move_of_the_host_A": 0.03, "guest_Bader_charge_e": 0.01}}], "at_the_interface": [{"form": "in place of Mo, 1.1 Å from the plane", "such_places_per_nm2": 1.88, "r²SCAN": {"site_without_the_guest": {"neighbours": "9 Si at a mean 2.63 Å, 2 N at a mean 3.14 Å and 2 Mo at a mean 3.23 Å", "Voronoi_volume_A3": 14.4}, "guest_to_neighbours_A": {"Si": [2.5, 2.51, 2.53, 2.54, 2.56, 2.57, 2.77], "Mo": [3.1, 3.12], "N": [3.33, 3.42, 3.5, 3.64, 3.72]}, "guest_Voronoi_volume_A3": 15.2, "largest_move_of_the_host_A": 0.78, "guest_Bader_charge_e": -0.25, "segregation_energy_eV": -3.5}}, {"form": "in place of Mo, 1.3 Å from the plane (the tightest site)", "such_places_per_nm2": 1.88, "r²SCAN": {"site_without_the_guest": {"neighbours": "9 Si at a mean 2.54 Å and 2 Mo at a mean 3.09 Å", "Voronoi_volume_A3": 13.1}, "guest_to_neighbours_A": {"Si": [2.46, 2.48, 2.5, 2.51, 2.59, 2.61, 2.75], "Mo": [3.08, 3.14], "N": [3.37, 3.38, 3.43, 3.68, 3.69]}, "guest_Voronoi_volume_A3": 15.0, "largest_move_of_the_host_A": 0.67, "guest_Bader_charge_e": -0.3, "segregation_energy_eV": -3.29}}, {"form": "in place of Mo, 1.2 Å from the plane (the roomiest site)", "such_places_per_nm2": 1.88, "r²SCAN": {"site_without_the_guest": {"neighbours": "9 Si at a mean 2.63 Å, 5 N at a mean 3.45 Å and 2 Mo at a mean 3.18 Å", "Voronoi_volume_A3": 14.4}, "guest_to_neighbours_A": {"Si": [2.48, 2.5, 2.51, 2.58, 2.59, 2.6, 2.65], "Mo": [3.08, 3.23], "N": [3.4, 3.43, 3.48, 3.59, 3.73]}, "guest_Voronoi_volume_A3": 15.2, "largest_move_of_the_host_A": 0.63, "guest_Bader_charge_e": -0.26, "segregation_energy_eV": -3.06}}], "lowest_form": {"segregation_energy_eV": {"r²SCAN": -3.5, "PBEsol": -3.1, "RPBE": -3.08}, "agreement": "The methods agree on the sign. In r²SCAN, PBEsol and RPBE the interface binds the guest. They span 0.42 eV, or 12% of the largest."}, "cohesion": {"method": "The cell is parted between its two materials by 13 Å of vacuum, with a dipole correction, and relaxed. The change in the work of separation is the guest's energy on the faces less that in its lowest form at the interface (Rice and Wang's measure), so a positive one strengthens it and a negative one embrittles it. This is ideal brittle parting, with no plasticity, and it matters only as far as the guest gathers there. r²SCAN relaxed 4 of the potential's forms on the faces. The two materials stay joined at the cell's second interface.", "lab_check": "This sort missed its lab check, of the sign of a guest's effect on adhesion. With the guest in the lowest form that counted on either face, r²SCAN (in some cases r²SCAN+rVV10) had the right sign in 12 of 13 cases where it lowers a measured adhesion, and in 6 of 11 where it raises one (3 of 11 before we found values on oxides' faces unsound, and stopped counting them). With the guest kept on the wire's face those were 9 of 13 and 9 of 11. Most of the measurements are loose, and a bare face can be far more reactive than a real one.", "doubts": ["Some of these results are doubtful; see the notes after them."], "with_the_guest_on_the_face_of_the_wire": {"form": "in place of Mo, 0.3 Å beneath the outermost plane of the face of MoSi2, though open to the vacuum", "r²SCAN": {"site_without_the_guest": {"neighbours": "8 Si at a mean 2.59 Å and 2 Mo at a mean 3.15 Å"}, "guest_to_neighbours_A": {"Si": [2.41, 2.41, 2.64, 2.64, 2.64, 2.64, 2.67, 2.67], "Mo": [2.97, 2.97]}, "largest_move_of_the_host_A": 0.1, "guest_Bader_charge_e": -0.19, "change_in_work_function_eV": 0.37, "segregation_energy_eV": -3.04}, "change_in_work_of_separation_eV_per_guest": {"r²SCAN": 0.46, "PBEsol": 0.19, "RPBE": 0.37}, "at_this_coverage": {"r²SCAN": {"J_m2": 0.14, "percent_of_the_clean_work": 6.2}}, "agreement": "The methods agree on the sign. In r²SCAN, PBEsol and RPBE it raises the work of separation of the interface. They span 0.27 eV, or 59% of the largest."}, "with_the_guest_on_the_face_of_the_other_material": {"form": "in the outermost plane of the face of Si3N4, with one Mo site left empty on the other face", "r²SCAN": {"site_without_the_guest": {"neighbours": "8 Si at a mean 2.59 Å and 2 Mo at a mean 3.15 Å"}, "guest_to_neighbours_A": {"N": [1.96, 1.99], "Si": [2.35, 2.83, 2.87]}, "largest_move_of_the_host_A": 0.4, "guest_Bader_charge_e": 0.59, "change_in_work_function_eV": -0.37, "segregation_energy_eV": -1.43}, "change_in_work_of_separation_eV_per_guest": {"r²SCAN": 2.07, "PBEsol": 1.97, "RPBE": 1.99}, "at_this_coverage": {"r²SCAN": {"J_m2": 0.62, "percent_of_the_clean_work": 27.8}}, "agreement": "The methods agree on the sign. In r²SCAN, PBEsol and RPBE it raises the work of this parting, which isn't the easiest. They span 0.10 eV, or 5% of the largest."}, "notes_on_the_results": {"doubts": ["So its faces are metastable, and the value of a guest that disturbs them is unsure by up to about 0.3 eV.", "The bare Si3N4 is rough and soft. "]}}, "structure": {"about": "The lowest form at the interface, relaxed in r²SCAN, in Å, from the guest outwards. The interface is normal to z.", "cell": [[6.765, 3.918, 0.0], [-6.787, 3.918, 0.0], [-1.081, -1.004, 25.682]], "atoms": "Cu 0.00 0.00 0.00; Si 0.06 2.50 -0.07; Si 1.10 0.02 2.26; Si -2.15 -1.33 -0.01; Si -1.10 -0.66 -2.20; Si 1.13 0.65 -2.20; Si -2.24 1.14 0.52; Si 2.37 -1.42 0.21; Mo 1.13 -1.92 -2.16; Mo -1.12 1.93 -2.18; Si -0.14 -3.05 0.67; Si 2.67 1.54 0.73; N -2.05 1.29 2.29; N 2.29 -1.33 2.16; N 2.16 1.37 2.39; N 0.01 -2.77 2.37; N 0.18 0.03 3.72; Si -1.57 0.28 3.62; Si 3.39 -0.65 -2.14; Si -3.39 0.66 -2.14; Si 1.13 3.28 -2.18; N -2.22 -1.36 3.52; Mo -0.02 0.03 -4.43; Mo 4.48 -0.05 -0.03; Mo 3.41 1.97 -2.19; Mo -4.55 -0.05 -0.02; Si -1.12 -2.73 3.67; Si 4.13 -0.96 2.26; Si 2.22 -1.28 -4.38; Si -0.01 -2.58 -4.41; Si -0.04 2.63 -4.40; Si -2.30 -1.29 -4.41; Si 2.24 1.34 -4.44; Si -2.29 1.34 -4.43; Si 1.26 0.05 5.12; N -1.97 1.13 5.11; Si -5.04 0.85 2.28; Si -3.97 -1.60 3.67; N 2.33 -1.36 5.06; N 2.30 1.49 5.13; N -0.13 -2.80 5.12; N 4.60 -0.23 3.75; N -4.61 0.03 3.75; Si 5.65 0.65 -2.15; Si 1.63 -2.99 5.13; Mo 4.50 0.02 -4.42; Mo -4.54 0.04 -4.42; N 0.31 0.06 6.57; Si 4.10 -1.17 5.13; Si -1.46 0.24 6.53; Si 1.06 0.70 -6.69; Si -1.18 -0.60 -6.71; Mo 1.08 -1.91 -6.64; N -2.17 -1.38 6.52; Mo -1.20 2.01 -6.66; Si -1.12 -2.81 6.56; Si 3.34 -0.60 -6.69; Si -3.45 0.70 -6.68; Si 1.07 3.32 -6.70; Mo 3.33 2.01 -6.66; Si -3.94 -1.57 6.54; N 4.63 -0.34 6.57; N -4.66 0.05 6.56; Si 1.32 0.03 8.01; N -1.91 1.09 7.99; N 2.34 1.48 7.97; N -0.10 -2.84 7.98; N 2.38 -1.40 8.01; Si 1.66 -3.02 8.00; Si 5.58 0.70 -6.66; Mo -0.09 0.08 -8.90; Si 4.14 -1.21 8.00; Si 2.18 -1.23 -8.91; Si -0.09 -2.54 -8.90; Si 2.17 1.40 -8.96; Si -0.12 2.68 -8.96; Si -2.35 1.37 -8.95; Si -2.36 -1.23 -9.04; N 0.35 0.02 9.47; Si -1.41 0.22 9.42; N -2.12 -1.41 9.46; Si -1.06 -2.83 9.44; Mo 4.42 0.09 -8.87; Mo -4.61 0.07 -8.88; Si -3.88 -1.60 9.40; N -4.60 0.02 9.42; N 4.66 -0.35 9.42; Si 1.34 -0.02 10.94; N -1.90 1.13 10.81; N 2.39 1.39 10.80; N 0.01 -2.83 10.82; Mo 1.00 -1.84 -11.01; Mo -1.23 2.06 -11.10; N 2.42 -1.42 11.01; Si -1.16 -0.54 -11.36; Si 1.75 -3.05 10.88; Si 3.34 -0.55 -11.05; Si 1.19 0.68 -11.54; Si 0.99 3.44 -11.09; Si 4.16 -1.18 10.88; Mo 3.24 2.13 -11.23; Si -3.71 0.89 -11.73; N 0.30 0.10 12.35; Si -1.48 0.34 12.29; N -2.08 -1.41 12.30; Si -0.90 -2.82 12.30; Si -3.84 -1.72 12.22; Si 5.52 0.63 -11.76; N -4.49 -0.10 12.21; N 4.72 -0.22 12.18"}, "run_times": ["relaxations with the learned potential PET-MAD, which propose the guest's sites, 3 runs (81 to 110 atoms): 52 to 214 s each on 16 vCPUs (AMD EPYC).", "r²SCAN relaxation, 21 runs (81 to 110 atoms): 67 to 2,191 s each on 8 vCPUs (AMD EPYC, AMD EPYC 9755, Intel Xeon).", "r²SCAN single point, with a search for lower electronic states, in the DFT code, 10 runs (81 to 110 atoms): 231 to 1,846 s each on 8 vCPUs (AMD EPYC, Intel Xeon).", "PBEsol stresses of the perfect crystal, for its lattice, in the DFT code (3 atoms): 20 s on 16 vCPUs (AMD EPYC).", "PBEsol single point, with a search for lower electronic states, in the DFT code, 8 runs (81 to 110 atoms): 82 to 722 s each on 8 vCPUs (AMD EPYC, Intel Xeon).", "RPBE stresses of the perfect crystal, for its lattice, in the DFT code (3 atoms): 19 s on 16 vCPUs (AMD EPYC).", "RPBE single point, with a search for lower electronic states, in the DFT code, 8 runs (81 to 110 atoms): 97 to 981 s each on 8 vCPUs (AMD EPYC, Intel Xeon).", "r²SCAN single point, with a search for lower electronic states, in the DFT code, 3 runs (110 to 432 atoms): 34 to 69 s each on one H100.", "PBEsol single point, with a search for lower electronic states, in the DFT code, 3 runs (110 to 432 atoms): 31 to 38 s each on one H100.", "RPBE single point, with a search for lower electronic states, in the DFT code, 3 runs (110 to 432 atoms): 29 to 33 s each on one H100.", "rev-vdW-DF2 stresses of the perfect crystal, for its lattice, in the DFT code (3 atoms): 36 s on 16 vCPUs (Intel Xeon).", "rev-vdW-DF2 single point, with a search for lower electronic states, in the DFT code, 2 runs (81 atoms): 104 to 126 s each on 8 vCPUs (AMD EPYC).", "r²SCAN relaxation (432 atoms): 20 s on one H100.", "rev-vdW-DF2 single point, with a search for lower electronic states, in the DFT code, 2 runs (432 atoms): 35 to 36 s each on one H100."]}